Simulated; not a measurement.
{"material": "Pt₂Te₃ on 4H-SiC(0001)", "family": "contacts to silicon carbide", "design": {"semiconductor": "4H-SiC", "face": "(0001)", "contact": "Pt2Te3"}, "name": "Pt₂Te₃ on 4H-SiC(0001)", "semiconductor": "4H-SiC", "semiconductor_face": "(0001)", "contact": "Pt2Te3", "contact_structure": "relaxed from COD 8104023", "contact_space_group": "R-3m", "spin": "none, so any magnetic order is left out", "terminating_element": null, "segregated_element": null, "method": "Periodic cells of alternating semiconductor and contact, each with two interfaces and its own orientation of the contact, which takes the strain. The learned potential PET-MAD chose each cell's endings and arrangement. Our DFT code then relaxed all but the semiconductor's middle in r²SCAN (PAW, 480 eV). A barrier joins r²SCAN's Fermi level to the bulk's HSE06 band edges through the electrostatic potential in that middle, with spin–orbit coupling in the valence edge. It is the named face's, and the interface energy is the mean of that face's and the opposite one's. The interface energy is against the bulk semiconductor and the strained contact, whose strain energy is the learned potential's, at the chemical potentials given, which are in the middle of any range that is left free, and against the pure element for any added atoms. That with no reservoir has each cell at the potentials that favour it least, of those that the two crystals allow. A relaxation has settled once its forces are under 0.12 eV/Å and the next step promises under 0.03 eV, or once they are under 0.35 eV/Å and two steps have gained under 0.03 eV.", "check_against_measurements": {"summary": "This method failed its comparison with measurements on such contacts. Against 8 published barriers of cleanly laid or reacted contacts on bare 6H-SiC, it was 0.39 eV off (root mean square), and 0.18 eV too high on average. Seven more, on oxygen-covered 3C-SiC, were 0.71 eV too low. Over all 15, the difference between two contacts was 0.51 eV off, which is worse than the 0.41 eV of predicting none, and had the right sign in only 12 of 23 pairs that differ by 0.2 eV or more. Most compounds, and interface energies, are unchecked. The calculated gaps are 0.11 to 0.14 eV under the measured ones in Hara's thesis (Kyoto University). So these values are this method's, and aren't known to be a real contact's.", "properties": {}}, "notes": ["with one cell, the barrier is that of the arrangement found, and another search could give a different one", "on this polar face the barrier is rough, as the potential's slope in the semiconductor's middle is followed in a straight line to the face", "every interface is clean and at 0 K; the search lets the outer 3 to 4 Å of each crystal mix, which for a reactive metal can take up most or all of the contact, as that may be only 11 Å thick", "the search is short and can miss the lowest arrangement, and the barriers have no image lowering or band bending", "the k-mesh is shifted to leave out the zone's centre, so states at a band's very edge aren't sampled; a negative barrier means that the Fermi level lies in the band, and its size is rough", "VASP supplied the band edges' small steps from the k-mesh to the true extrema, and the spin–orbit shift", "the search could add or remove outer atoms, so the element that meets the contact needn't be the one that usually ends this face"], "electron_barrier_eV": 0.92, "hole_barrier_eV": 2.21, "hse06_band_gap_eV": 3.14, "interface_energy_J_per_m2": 0.73, "interface_energy_with_no_reservoir_J_per_m2": 1.15, "values_are": "means over the cells", "cells_without_a_result": 0, "barrier_standard_error_eV": 0.27, "barrier_standard_error_is": "from the 0.27 eV by which such a contact's cells usually scatter", "chemical_potentials_against_the_elements_eV": {"Si": -0.36, "C": -0.36, "Pt": -0.53, "Te": -0.35}, "cells": [{"contact_face": "(0001)", "contact_strains_percent": [1.2, 1.2], "area_angstrom2": 57.4, "formula": "C63Pt15Si70Te24", "electron_barrier_eV": 0.92, "hole_barrier_eV": 2.21, "interface_energy_J_per_m2": 0.73, "rough_electron_barrier_at_the_opposite_face_eV": 1.64, "k_mesh": [4, 4, 1], "largest_force_eV_per_angstrom": 0.119, "relaxation_settled": true, "thickest_mixed_layer_angstrom": 0.0, "contact_atoms": 39, "contact_atoms_over_3.6_angstrom_from_the_semiconductors": 24, "structure_from_the_learned_potential": {"lattice_angstrom": [[-1.538, 7.991, 0.0], [-6.152, -5.327, 0.0], [-1.814, -0.35, 42.06]], "species": ["Te", "Te", "Te", "Te", "Pt", "Pt", "Pt", "Pt", "Si", "Si", "Si", "Si", "Si", "Si", "Si", "C", "C", "C", "C", "C", "C", "C", "Si", "Si", "Si", "Si", "Si", "Si", "Si", "C", "C", "C", "C", "C", "C", "C", "Si", "Si", "Si", "Si", "Si", "Si", "Si", "C", "C", "C", "C", "C", "C", "C", "Si", "Si", "Si", "Si", "Si", "Si", "Si", "C", "C", "C", "C", "C", "C", "C", "Si", "Si", "Si", "Si", "Si", "Si", "Si", "C", "C", "C", "C", "C", "C", "C", "Si", "Si", "Si", "Si", "Si", "Si", "Si", "C", "C", "C", "C", "C", "C", "C", "Si", "Si", "Si", "Si", "Si", "Si", "Si", "C", "C", "C", "C", "C", "C", "C", "Si", "Si", "Si", "Si", "Si", "Si", "Si", "C", "C", "C", "C", "C", "C", "C", "Si", "Si", "Si", "Si", "Si", "Si", "Si", "C", "C", "C", "C", "C", "C", "C", "Si", "Si", "Si", "Si", "Si", "Si", "Si", "Pt", "Pt", "Pt", "Te", "Te", "Te", "Te", "Te", "Te", "Te", "Te", "Pt", "Pt", "Pt", "Pt", "Te", "Te", "Te", "Te", "Te", "Te", "Te", "Te", "Pt", "Pt", "Pt", "Pt", "Te", "Te", "Te", "Te"], "cartesian_positions_angstrom": [[-4.872, -3.706, -15.254], [-5.131, 0.298, -15.25], [-2.315, 3.402, -15.251], [-1.548, -0.886, -15.02], [-6.155, -1.779, -13.722], [-4.208, 4.684, -13.687], [-3.071, 1.297, -13.686], [-6.571, 2.007, -13.685], [-4.617, 2.663, -12.479], [-6.681, 0.039, -12.344], [-1.315, 2.182, -12.344], [-4.317, -2.233, -12.344], [-2.92, -0.344, -12.099], [-2.862, 5.631, -12.1], [-0.379, 0.027, -12.096], [-4.617, 2.662, -10.524], [-6.172, 0.002, -10.473], [-4.603, -2.654, -10.472], [-1.536, 2.643, -10.473], [-3.088, 5.341, -10.275], [-3.059, -0.001, -10.274], [-1.548, 7.973, -10.273], [-3.077, 1.79, -9.808], [-4.629, 4.431, -9.807], [-6.14, 1.764, -9.807], [-4.633, -0.885, -9.785], [-1.536, 4.419, -9.784], [-6.14, -3.541, -9.783], [-1.54, -0.89, -9.627], [-3.078, 1.791, -7.901], [-4.63, 4.427, -7.9], [-6.137, 1.766, -7.901], [-1.53, 4.426, -7.886], [-6.148, -3.54, -7.886], [-4.629, -0.892, -7.887], [-1.54, -0.889, -7.787], [-6.155, 3.542, -7.254], [-3.081, 3.555, -7.255], [-4.607, 0.888, -7.254], [-1.539, 0.905, -7.234], [-3.093, -1.788, -7.235], [-1.523, 6.204, -7.235], [-6.152, -1.778, -7.235], [-1.539, 0.897, -5.344], [-3.078, 3.555, -5.357], [-6.151, -1.776, -5.345], [-1.529, 6.21, -5.345], [-3.084, -1.782, -5.345], [-4.609, 0.887, -5.356], [-6.154, 3.547, -5.356], [-6.15, -3.552, -4.722], [-1.538, 4.436, -4.722], [-4.615, -0.888, -4.722], [-6.147, 1.773, -4.724], [-1.538, -0.889, -4.729], [-3.077, 1.78, -4.724], [-4.617, 4.436, -4.724], [-6.152, -3.552, -2.836], [-1.538, 4.44, -2.836], [-4.614, -0.888, -2.836], [-6.152, 1.776, -2.836], [-1.538, -0.888, -2.836], [-3.076, 1.776, -2.836], [-4.614, 4.44, -2.836], [-4.614, -2.664, -2.205], [-6.152, 0.0, -2.205], [-3.076, 0.0, -2.205], [-4.614, 2.664, -2.205], [0.0, 0.0, -2.205], [-1.538, 2.664, -2.205], [-3.076, 5.327, -2.205], [-4.614, -2.664, -0.312], [-6.152, 0.0, -0.312], [-3.076, 0.0, -0.312], [-4.614, 2.664, -0.312], [0.0, 0.0, -0.312], [-1.538, 2.664, -0.312], [-3.076, 5.327, -0.312], [-6.152, -3.552, 0.312], [-1.538, 4.44, 0.312], [-4.614, -0.888, 0.312], [-6.152, 1.776, 0.312], [-1.538, -0.888, 0.312], [-3.076, 1.776, 0.312], [-4.614, 4.44, 0.312], [-6.152, -3.552, 2.199], [-1.538, 4.44, 2.199], [-4.614, -0.888, 2.199], [-6.152, 1.776, 2.199], [-1.538, -0.888, 2.199], [-3.076, 1.776, 2.199], [-4.614, 4.44, 2.199], [-1.538, 0.888, 2.83], [-3.076, 3.552, 2.83], [-6.152, -1.776, 2.83], [-1.538, 6.215, 2.83], [-3.076, -1.776, 2.83], [-4.614, 0.888, 2.83], [-6.152, 3.552, 2.83], [-1.538, 0.891, 4.73], [-3.076, 3.552, 4.732], [-6.151, -1.775, 4.728], [-1.537, 6.216, 4.731], [-3.077, -1.775, 4.728], [-4.612, 0.889, 4.735], [-6.154, 3.554, 4.731], [-6.154, -3.548, 5.35], [-1.536, 4.438, 5.346], [-4.614, -0.89, 5.346], [-6.151, 1.778, 5.346], [-1.54, -0.885, 5.34], [-3.072, 1.777, 5.354], [-4.615, 4.44, 5.344], [-1.542, -0.883, 7.235], [-1.534, 4.44, 7.242], [-4.612, 4.441, 7.242], [-6.15, 1.781, 7.246], [-4.616, -0.896, 7.247], [-6.157, -3.548, 7.251], [-3.066, 1.776, 7.263], [-3.068, 5.334, 7.847], [-4.606, 2.668, 7.853], [-6.152, 0.001, 7.856], [-0.009, 0.005, 7.857], [-3.082, -0.008, 7.864], [-4.618, -2.675, 7.867], [-1.528, 2.677, 7.897], [-3.066, 5.344, 9.734], [-0.014, -0.002, 9.757], [-6.149, 0.012, 9.764], [-4.597, 2.676, 9.78], [-4.624, -2.696, 9.789], [-3.106, -0.016, 9.79], [-1.525, 2.695, 9.831], [-6.147, 1.796, 10.323], [-4.58, 4.46, 10.333], [-3.066, 1.772, 10.362], [-4.659, -0.925, 10.374], [-1.547, -0.889, 10.4], [-1.542, 4.502, 10.465], [-6.164, -3.583, 10.482], [-1.673, -0.822, 12.694], [-1.513, 5.086, 12.757], [-6.288, -3.873, 12.825], [-6.202, 2.006, 12.868], [-4.127, 4.698, 12.877], [-5.346, -1.411, 12.888], [-2.834, 1.494, 12.903], [-4.161, 2.753, 15.924], [-1.139, 5.377, 15.792], [-3.318, -1.222, 15.867], [-0.264, 1.408, 15.786], [-1.057, -0.808, 17.217], [-4.122, -3.457, 17.22], [-1.848, 3.179, 17.196], [-4.909, 0.527, 17.193], [-3.361, 4.968, 18.584], [-6.433, 2.3, 18.583], [-2.601, 0.965, 18.572], [-5.687, -1.686, 18.57], [-4.118, 2.736, 21.399], [-1.073, 5.419, 21.402], [-3.358, -1.251, 21.396], [-0.283, 1.429, 21.399], [-4.908, 0.522, 22.742], [-1.824, 3.195, 22.758], [-4.12, -3.471, 22.744], [-1.058, -0.79, 22.749], [-3.356, 4.986, 24.125], [-6.435, 2.305, 24.122], [-2.613, 0.972, 24.126], [-5.655, -1.704, 24.122]]}, "structure_relaxed_in_r2scan": {"lattice_angstrom": [[-1.538, 7.991, 0.0], [-6.152, -5.327, 0.0], [-1.792, -0.334, 41.993]], "species": ["Te", "Te", "Te", "Te", "Pt", "Pt", "Pt", "Pt", "Si", "Si", "Si", "Si", "Si", "Si", "Si", "C", "C", "C", "C", "C", "C", "C", "Si", "Si", "Si", "Si", "Si", "Si", "Si", "C", "C", "C", "C", "C", "C", "C", "Si", "Si", "Si", "Si", "Si", "Si", "Si", "C", "C", "C", "C", "C", "C", "C", "Si", "Si", "Si", "Si", "Si", "Si", "Si", "C", "C", "C", "C", "C", "C", "C", "Si", "Si", "Si", "Si", "Si", "Si", "Si", "C", "C", "C", "C", "C", "C", "C", "Si", "Si", "Si", "Si", "Si", "Si", "Si", "C", "C", "C", "C", "C", "C", "C", "Si", "Si", "Si", "Si", "Si", "Si", "Si", "C", "C", "C", "C", "C", "C", "C", "Si", "Si", "Si", "Si", "Si", "Si", "Si", "C", "C", "C", "C", "C", "C", "C", "Si", "Si", "Si", "Si", "Si", "Si", "Si", "C", "C", "C", "C", "C", "C", "C", "Si", "Si", "Si", "Si", "Si", "Si", "Si", "Pt", "Pt", "Pt", "Te", "Te", "Te", "Te", "Te", "Te", "Te", "Te", "Pt", "Pt", "Pt", "Pt", "Te", "Te", "Te", "Te", "Te", "Te", "Te", "Te", "Pt", "Pt", "Pt", "Pt", "Te", "Te", "Te", "Te"], "cartesian_positions_angstrom": [[-4.867, -3.722, -15.281], [-5.107, 0.305, -15.259], [-2.331, 3.4, -15.274], [-1.585, -0.888, -15.036], [-6.157, -1.779, -13.734], [-4.252, 4.655, -13.67], [-3.091, 1.346, -13.667], [-6.511, 1.993, -13.671], [-4.611, 2.671, -12.43], [-6.683, 0.034, -12.34], [-1.309, 2.185, -12.34], [-4.323, -2.214, -12.339], [-2.948, -0.324, -12.105], [-2.862, 5.596, -12.11], [-0.341, 0.047, -12.113], [-4.613, 2.663, -10.494], [-6.172, 0.002, -10.462], [-4.602, -2.648, -10.461], [-1.531, 2.644, -10.461], [-3.085, 5.344, -10.28], [-3.055, -0.0, -10.277], [-1.548, 7.974, -10.282], [-3.071, 1.788, -9.801], [-4.627, 4.438, -9.803], [-6.144, 1.765, -9.804], [-4.63, -0.883, -9.785], [-1.535, 4.422, -9.785], [-6.139, -3.541, -9.786], [-1.537, -0.888, -9.637], [-3.076, 1.791, -7.892], [-4.627, 4.431, -7.893], [-6.138, 1.767, -7.894], [-1.531, 4.427, -7.882], [-6.145, -3.54, -7.882], [-4.628, -0.888, -7.882], [-1.538, -0.889, -7.793], [-6.153, 3.544, -7.258], [-3.081, 3.556, -7.257], [-4.607, 0.89, -7.257], [-1.538, 0.905, -7.242], [-3.091, -1.784, -7.242], [-1.523, 6.206, -7.242], [-6.152, -1.776, -7.241], [-1.538, 0.897, -5.345], [-3.079, 3.557, -5.353], [-6.152, -1.776, -5.343], [-1.53, 6.21, -5.344], [-3.084, -1.781, -5.345], [-4.608, 0.887, -5.353], [-6.155, 3.546, -5.353], [-6.15, -3.552, -4.728], [-1.538, 4.438, -4.728], [-4.615, -0.888, -4.728], [-6.147, 1.773, -4.73], [-1.538, -0.888, -4.736], [-3.076, 1.78, -4.73], [-4.618, 4.436, -4.73], [-6.152, -3.552, -2.836], [-1.538, 4.44, -2.836], [-4.614, -0.888, -2.836], [-6.152, 1.776, -2.836], [-1.538, -0.888, -2.836], [-3.076, 1.776, -2.836], [-4.614, 4.44, -2.836], [-4.614, -2.664, -2.205], [-6.152, 0.0, -2.205], [-3.076, 0.0, -2.205], [-4.614, 2.664, -2.205], [0.0, 0.0, -2.205], [-1.538, 2.664, -2.205], [-3.076, 5.327, -2.205], [-4.614, -2.664, -0.312], [-6.152, 0.0, -0.312], [-3.076, 0.0, -0.312], [-4.614, 2.664, -0.312], [0.0, 0.0, -0.312], [-1.538, 2.664, -0.312], [-3.076, 5.327, -0.312], [-6.152, -3.552, 0.312], [-1.538, 4.44, 0.312], [-4.614, -0.888, 0.312], [-6.152, 1.776, 0.312], [-1.538, -0.888, 0.312], [-3.076, 1.776, 0.312], [-4.614, 4.44, 0.312], [-6.152, -3.552, 2.199], [-1.538, 4.44, 2.199], [-4.614, -0.888, 2.199], [-6.152, 1.776, 2.199], [-1.538, -0.888, 2.199], [-3.076, 1.776, 2.199], [-4.614, 4.44, 2.199], [-1.538, 0.888, 2.83], [-3.076, 3.552, 2.83], [-6.152, -1.776, 2.83], [-1.538, 6.215, 2.83], [-3.076, -1.776, 2.83], [-4.614, 0.888, 2.83], [-6.152, 3.552, 2.83], [-1.539, 0.89, 4.726], [-3.077, 3.551, 4.728], [-6.152, -1.776, 4.725], [-1.539, 6.215, 4.728], [-3.077, -1.776, 4.724], [-4.612, 0.888, 4.731], [-6.155, 3.553, 4.726], [-6.155, -3.55, 5.352], [-1.538, 4.437, 5.348], [-4.614, -0.89, 5.348], [-6.152, 1.778, 5.347], [-1.541, -0.885, 5.345], [-3.073, 1.777, 5.356], [-4.616, 4.439, 5.345], [-1.545, -0.884, 7.232], [-1.538, 4.44, 7.237], [-4.614, 4.44, 7.234], [-6.152, 1.781, 7.237], [-4.619, -0.896, 7.24], [-6.158, -3.55, 7.246], [-3.069, 1.776, 7.258], [-3.072, 5.333, 7.856], [-4.609, 2.667, 7.863], [-6.155, 0.004, 7.861], [-0.01, 0.0, 7.869], [-3.086, -0.01, 7.875], [-4.619, -2.677, 7.873], [-1.53, 2.676, 7.904], [-3.074, 5.345, 9.729], [-0.02, -0.01, 9.757], [-6.157, 0.013, 9.751], [-4.603, 2.673, 9.778], [-4.626, -2.696, 9.781], [-3.107, -0.015, 9.788], [-1.525, 2.689, 9.824], [-6.158, 1.791, 10.341], [-4.584, 4.461, 10.343], [-3.063, 1.77, 10.37], [-4.667, -0.924, 10.368], [-1.556, -0.893, 10.429], [-1.547, 4.502, 10.47], [-6.166, -3.592, 10.488], [-1.719, -0.84, 12.725], [-1.554, 5.102, 12.746], [-6.259, -3.895, 12.826], [-6.183, 1.985, 12.887], [-4.174, 4.695, 12.88], [-5.407, -1.414, 12.869], [-2.785, 1.504, 12.905], [-4.134, 2.767, 15.938], [-1.121, 5.386, 15.81], [-3.278, -1.206, 15.854], [-0.241, 1.44, 15.801], [-1.031, -0.788, 17.222], [-4.092, -3.437, 17.23], [-1.832, 3.197, 17.228], [-4.887, 0.536, 17.2], [-3.341, 4.997, 18.583], [-6.412, 2.314, 18.571], [-2.58, 0.972, 18.574], [-5.664, -1.674, 18.57], [-4.12, 2.734, 21.403], [-1.071, 5.406, 21.407], [-3.363, -1.254, 21.407], [-0.28, 1.404, 21.395], [-4.909, 0.516, 22.739], [-1.82, 3.175, 22.744], [-4.123, -3.489, 22.744], [-1.058, -0.803, 22.746], [-3.356, 4.959, 24.1], [-6.44, 2.288, 24.106], [-2.612, 0.959, 24.117], [-5.662, -1.719, 24.108]]}}], "notes_on_the_results": {"notes": ["the search could add or remove atoms at the chemical potentials given, as if from a reservoir, and the interface energy includes what that gained; had the two crystals been their only source, with pure elements left over, the same cells would give 1.15 J/m², or less if those elements reacted in turn"]}, "run_times": ["structure search with the learned potential PET-MAD (172 atoms): 948 s on 16 vCPUs (AMD EPYC).", "r²SCAN relaxation in our DFT code (172 atoms): 146 s on 16 vCPUs (AMD EPYC).", "r²SCAN single point in our DFT code (172 atoms): 815 s on 16 vCPUs (Intel Xeon)."]}